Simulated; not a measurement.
{"material": "monolayer phosphorene on NiTe₂", "family": "contacts to monolayer semiconductors", "design": {"channel": "phosphorene", "contact": "NiTe2", "face": null}, "system": "monolayer phosphorene on NiTe₂", "channel": "phosphorene", "contact": "NiTe₂", "contact_structure": "1T", "contact_face": "(0001)", "method": "One unstrained sheet on a slab of the contact, relaxed in r²SCAN+rVV10 by our DFT code, with 0.1 eV of Gaussian smearing, from a structure that the learned potential PET-MAD had chosen and relaxed. The free sheet's HSE06 band edges, with spin–orbit shifts from r²SCAN in VASP, are placed by the electrostatic potential at the sheet's innermost atoms. The values are the cells' weighted mean.", "check_against_measurements": {"summary": "Against published spectra of 18 monolayers on clean conductors (such as those of Bruix et al.), hole barriers were 0.20 eV off (root mean square, and 0.64 at worst), and the change from one channel to another 0.13 eV off, while three monolayer transistors' electron barriers (Xing et al. and Liu et al.) were 0.16 to 0.63 eV under the calculated ones. The change from one contact to another is much less sure: in those spectra it was 0.23 eV off, no better than predicting no change (0.20), and in devices, mostly of thicker flakes that were calculated as one sheet, it was 0.34 eV off against 0.42, a gain that rests on one laboratory's series, with only 5 of 14 large calculated changes measured at half their size or more. One more measured contact gave no result, as its relaxation didn't settle. A later comparison, with one spectrum each of MoSSe, WSSe, PtTe₂, phosphorene, arsenene and PbI₂ (such as that of Sakano et al.), was worse: their hole barriers were 0.38 eV off (0.73 for phosphorene), and a change of channel 0.41 eV, against 0.73 for predicting none. Beyond those, only the dichalcogenides of Mo and W, PtSe₂, InSe and GaSe were compared. The other properties, the metallic compounds and most of the other contacts weren't.", "properties": {"electron barrier": {"bar": "missed, with an error of 0.23 eV in a change of contact in spectra, against 0.20 for predicting no change, though it met the bar in devices and, over all the spectra, for a change of channel", "least_change_taken_as_resolved": "0.45 eV"}, "hole barrier": {"bar": "missed, with an error of 0.23 eV in a change of contact in spectra, against 0.20 for predicting no change, though it met the bar in devices and, over all the spectra, for a change of channel", "least_change_taken_as_resolved": "0.45 eV"}}, "failed": {"a barrier's change between two contacts, against spectra": "an error in a change of 0.23 eV, against a bar of 0.40 and 0.20 for predicting no change, though it beat that against devices"}}, "limits": "This is an ideal, clean and static contact to an undoped sheet, unlike a metal that is evaporated straight onto one. The free sheet's edges are moved rigidly, which leaves out the contact's screening of the gap and the mixing of their states. Barriers read from transistors can be far lower. Only pure Fe, Co and Ni have spin, and no charge density wave is looked for, though a contact's free top layer can relax into one. The sheet can shift one thin slab's work function by up to about 0.3 eV.", "definitions": "The electron barrier is the sheet's conduction edge less the Fermi level, and the hole barrier the Fermi level less its valence edge. The spacing is between the two facing planes of atoms. The work of separation parts the two without letting either relax.", "free_sheet": {"structure": "black phosphorus", "lattice_A": [3.287, 4.587], "ionisation_energy_eV": 5.432, "electron_affinity_eV": 3.915}, "values": {"electron_barrier_eV": 0.723, "hole_barrier_eV": 0.794, "work_function_of_slab_underside_eV": 4.655, "vacuum_level_change_on_adding_sheet_eV": 0.05, "rigid_work_of_separation_J_per_m2": 0.349, "spacing_between_outer_planes_A": 3.394}, "cells": [{"contact_thickness": "2 layers", "contact_strains": [0.021, -0.0144], "area_A2": 90.45, "weight": 1, "values": {"electron_barrier_eV": 0.723, "hole_barrier_eV": 0.794, "work_function_of_slab_underside_eV": 4.655, "vacuum_level_change_on_adding_sheet_eV": 0.05, "rigid_work_of_separation_J_per_m2": 0.349, "spacing_between_outer_planes_A": 3.394}, "largest_force_eV_per_A": 0.013, "structure_from_learned_potential": {"cell_A": [[-6.573, 0.0, 0.0], [-3.287, -13.76, 0.0], [0.0, 0.0, 27.581]], "symbols": ["P", "P", "P", "P", "P", "P", "P", "P", "P", "P", "P", "P", "P", "P", "P", "P", "P", "P", "P", "P", "P", "P", "P", "P", "Te", "Te", "Te", "Te", "Te", "Te", "Te", "Ni", "Ni", "Ni", "Ni", "Ni", "Ni", "Ni", "Te", "Te", "Te", "Te", "Te", "Te", "Te", "Te", "Te", "Te", "Te", "Te", "Te", "Te", "Ni", "Ni", "Ni", "Ni", "Ni", "Ni", "Ni", "Te", "Te", "Te", "Te", "Te", "Te", "Te"], "positions_A": [[-12.934, -18.762, 20.58], [-11.284, -17.311, 20.528], [-11.299, -16.49, 18.437], [-12.932, -15.001, 18.451], [-12.933, -14.187, 20.541], [-11.291, -12.726, 20.527], [-11.283, -11.89, 18.442], [-12.933, -10.423, 18.418], [-9.648, -18.777, 20.5], [-8.012, -17.311, 20.53], [-7.996, -16.49, 18.44], [-9.646, -15.031, 18.449], [-9.646, -14.183, 20.527], [-8.002, -12.726, 20.524], [-8.01, -11.895, 18.438], [-9.645, -10.417, 18.499], [-9.646, -9.583, 20.578], [-7.995, -8.133, 20.531], [-8.019, -7.311, 18.441], [-9.647, -5.82, 18.495], [-6.36, -9.603, 20.51], [-4.726, -8.134, 20.528], [-4.705, -7.309, 18.438], [-6.362, -5.854, 18.415], [-6.463, -3.921, 15.056], [-3.178, -1.969, 15.043], [0.108, 0.02, 15.034], [-6.468, -7.862, 15.043], [-3.172, -5.914, 15.042], [-6.472, -11.788, 15.031], [-3.178, -9.83, 15.027], [-5.395, -5.897, 13.742], [-2.103, -3.933, 13.745], [-5.399, -1.962, 13.739], [-5.396, -9.829, 13.725], [-2.103, -7.862, 13.722], [-2.111, -0.002, 13.734], [-8.684, -11.788, 13.714], [-4.32, -3.929, 12.459], [-1.035, -1.968, 12.452], [-4.324, 0.001, 12.441], [-4.322, -7.86, 12.448], [-7.603, -5.889, 12.447], [-4.326, -11.798, 12.441], [-7.606, -9.82, 12.43], [-6.573, -3.931, 9.61], [-3.287, -1.966, 9.61], [0.0, 0.0, 9.61], [-6.573, -7.863, 9.61], [-3.287, -5.897, 9.61], [-6.573, -11.794, 9.61], [-3.287, -9.828, 9.61], [-5.478, -5.897, 8.327], [-2.191, -3.931, 8.327], [-5.478, -1.966, 8.327], [-5.478, -9.828, 8.327], [-2.191, -7.863, 8.327], [-2.191, 0.0, 8.327], [-8.764, -11.794, 8.327], [-4.382, -3.931, 7.0], [-1.096, -1.966, 7.0], [-4.382, 0.0, 7.0], [-4.382, -7.863, 7.0], [-7.669, -5.897, 7.0], [-4.382, -11.794, 7.0], [-7.669, -9.828, 7.0]]}, "structure_after_dft": {"cell_A": [[-6.573, 0.0, 0.0], [-3.287, -13.76, 0.0], [0.0, 0.0, 27.581]], "symbols": ["P", "P", "P", "P", "P", "P", "P", "P", "P", "P", "P", "P", "P", "P", "P", "P", "P", "P", "P", "P", "P", "P", "P", "P", "Te", "Te", "Te", "Te", "Te", "Te", "Te", "Ni", "Ni", "Ni", "Ni", "Ni", "Ni", "Ni", "Te", "Te", "Te", "Te", "Te", "Te", "Te", "Te", "Te", "Te", "Te", "Te", "Te", "Te", "Ni", "Ni", "Ni", "Ni", "Ni", "Ni", "Ni", "Te", "Te", "Te", "Te", "Te", "Te", "Te"], "positions_A": [[-12.928, -18.769, 20.547], [-11.284, -17.296, 20.503], [-11.294, -16.483, 18.397], [-12.93, -14.986, 18.413], [-12.928, -14.186, 20.524], [-11.287, -12.71, 20.502], [-11.282, -11.894, 18.397], [-12.931, -10.411, 18.387], [-9.644, -18.769, 20.488], [-7.999, -17.3, 20.507], [-7.989, -16.487, 18.4], [-9.64, -15.017, 18.416], [-9.643, -14.179, 20.511], [-7.995, -12.713, 20.506], [-8.001, -11.9, 18.401], [-9.639, -10.416, 18.445], [-9.642, -9.59, 20.542], [-7.995, -8.121, 20.503], [-8.011, -7.31, 18.397], [-9.642, -5.812, 18.44], [-6.356, -9.597, 20.494], [-4.715, -8.123, 20.501], [-4.7, -7.308, 18.396], [-6.357, -5.838, 18.387], [-6.448, -3.918, 15.026], [-3.154, -1.963, 15.015], [0.13, 0.021, 15.017], [-6.456, -7.851, 15.014], [-3.15, -5.904, 15.004], [-6.452, -11.779, 15.012], [-3.154, -9.819, 14.998], [-5.377, -5.886, 13.702], [-2.082, -3.925, 13.7], [-5.377, -1.952, 13.707], [-5.376, -9.818, 13.694], [-2.083, -7.855, 13.68], [-2.086, 0.01, 13.704], [-8.661, -11.781, 13.687], [-4.306, -3.915, 12.432], [-1.015, -1.957, 12.43], [-4.305, 0.012, 12.418], [-4.305, -7.85, 12.426], [-7.586, -5.881, 12.41], [-4.304, -11.788, 12.427], [-7.588, -9.815, 12.399], [-6.573, -3.931, 9.68], [-3.287, -1.966, 9.68], [0.0, 0.0, 9.68], [-6.573, -7.863, 9.68], [-3.287, -5.897, 9.68], [-6.573, -11.794, 9.68], [-3.287, -9.828, 9.68], [-5.478, -5.897, 8.402], [-2.191, -3.931, 8.402], [-5.478, -1.966, 8.402], [-5.478, -9.828, 8.402], [-2.191, -7.863, 8.402], [-2.191, 0.0, 8.402], [-8.764, -11.794, 8.402], [-4.382, -3.931, 7.083], [-1.096, -1.966, 7.083], [-4.382, 0.0, 7.083], [-4.382, -7.863, 7.083], [-7.669, -5.897, 7.083], [-4.382, -11.794, 7.083], [-7.669, -9.828, 7.083]]}}], "run_times": ["starting structure from the learned potential PET-MAD (66 atoms): 27 s on 16 vCPUs (AMD EPYC).", "r²SCAN+rVV10 relaxation in our DFT code (66 atoms): 274 s on 16 vCPUs (AMD EPYC).", "r²SCAN+rVV10 single point in our DFT code (66 atoms): 149 s on 16 vCPUs (AMD EPYC).", "r²SCAN+rVV10 single points on the whole and its two parts in our DFT code (66 atoms): 155 s on 16 vCPUs (AMD EPYC)."]}